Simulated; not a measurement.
{"formula": "La8SnBi3Te4", "space_group": "R-3m", "property": "relaxed structure and formation energy", "method": {"name": "r²SCAN+rVV10", "program": "dft"}, "notes": ["A learned potential took the relaxation's first steps, and DFT finished it. No distortion of lower symmetry was looked for, except any that an order of spins or orbitals brings, so the crystal may be unstable against one.", "The values with spin–orbit coupling rest on a further run, with no atom moved. All the others leave it out.", "The hull is built from a list of measured and predicted phases of these elements, in the same method. Most of those were relaxed by a learned potential and then loosely by DFT, which in a few left the potential's cell as it was.", "Without spin–orbit coupling, which lowers free atoms of Tl, Pb, Bi and Po, the cohesive energy is too high.", "The states at the Fermi level are averaged over about 0.1 eV.", "A label such as La1 counts that element's sites, in the structure's order.", "Our list of phases has no other structure of this formula, so none was compared."], "structure": {"cell": {"a": 9.276, "c": 22.585}, "sites": [["La", "6c", 0, 0, 0.251], ["La", "18h", 0.1642, 0.8358, 0.0814], ["Sn", "3a", 0, 0, 0], ["Bi", "9e", 0.5, 0, 0], ["Te", "3b", 0, 0, 0.5], ["Te", "9d", 0.5, 0, 0.5]], "relaxed_in": "r²SCAN+rVV10", "before_relaxation": {"source": "a calculated one from the Alexandria database", "space_group": "R-3m", "cell": {"a": 9.311, "c": 22.651}, "sites": [["La", "6c", 0, 0, 0.2505], ["La", "18h", 0.1642, 0.8358, 0.0818], ["Sn", "3a", 0, 0, 0], ["Bi", "9e", 0.5, 0, 0], ["Te", "3b", 0, 0, 0.5], ["Te", "9d", 0.5, 0, 0.5]]}}, "values": {"formation_energy_eV_per_atom": -1.562, "energy_above_hull_meV_per_atom": 7, "cohesive_energy_eV_per_atom": 5.0, "band_gap_eV": 0.0, "states_at_fermi_level_per_eV_per_atom": 0.43, "unenhanced_sommerfeld_coefficient_mJ_per_K2_per_mol_of_atoms": 1.02, "density_g_per_cm3": 7.01, "volume_Å3_per_atom": 35.07, "magnetic_order": "none", "formation_energy_with_spin_orbit_eV_per_atom": -1.555, "band_gap_with_spin_orbit_eV": 0.0, "states_at_fermi_level_with_spin_orbit_per_eV_per_atom": 0.44, "dimensions_of_bonding": 3, "is_polar": false, "nearest_neighbours_Å": {"La–Sn": 3.22, "La–Bi": 3.26, "La–Te": 3.28}, "neighbours": {"La1": "3 Bi at 3.26 Å and 3 Te at 3.29 Å", "La2": "1 Sn at 3.22 Å, 2 Bi at 3.26 Å and 3 Te (2 at 3.28 and 1 at 3.33 Å)", "Sn": "6 La at 3.22 Å [octahedron]", "Bi": "6 La at 3.26 Å [octahedron]", "Te1": "6 La at 3.33 Å [TeLa₆ octahedron]", "Te2": "6 La (4 at 3.28 and 2 at 3.29 Å) [TeLa₆ octahedron]"}, "lowest_mixture_of_other_formulas": [{"formula": "La4Bi3Te", "space_group": "I4/mmm", "share_of_atoms": 0.5, "formation_energy_eV_per_atom": -1.465, "structure_is_from": "Alexandria"}, {"formula": "La4SnTe3", "space_group": "I4/mmm", "share_of_atoms": 0.5, "formation_energy_eV_per_atom": -1.673, "structure_is_from": "Alexandria"}], "energy_above_that_mixture_meV_per_atom": 7}, "notes_on_the_results": {"notes": ["Through its 3 Te, each La shares edges with 3 La, and corners with 9 La (La–Te–La 88 to 180°). That count leaves out Sn and Bi.", "The formation energy is relative to double hcp La, grey Sn, rhombohedral Bi and trigonal Te.", "No lower state came from starting with parallel spins."], "on_the_method": {"known_error": "On compounds with a large volume per atom in our tests, it missed measured formation enthalpies by 0.06 eV per atom and volumes by 1.7% on average. Its competing phases and elements may have used any of our builds. Put on one zero, their energies agreed within 0.13 meV per atom in nine of ten, but about one magnetic run in fifty ended in another state."}}, "run_times": {"relaxation_and_ground_state": ["The learned potential PET-MAD, first guess at the structure, which DFT may not use (16 atoms): 15 s on 4 vCPUs (AMD EPYC).", "r²SCAN+rVV10 single point, 2 runs (16 atoms): 29 s (4×4×4 k-mesh, light settings) and 40 s (16 k-points, spin-polarised) on 4 vCPUs (Intel Xeon).", "r²SCAN+rVV10 single point, 2 runs (16 atoms, 4×4×4 k-mesh, spin-polarised, light settings): 13 to 17 s each on 16 vCPUs (Intel Xeon).", "r²SCAN+rVV10 relaxation, 2 runs (16 atoms): 20 s (4×4×4 k-mesh, 5 steps) and 78 s (432 k-points, 3 steps) on 16 vCPUs (Intel Xeon).", "r²SCAN+rVV10 single point with band energies (16 atoms, 108 k-points, bands at 60 k-points): 34 s on 16 vCPUs (Intel Xeon).", "r²SCAN+rVV10 single point with density of states (16 atoms, 50 k-points, 400-point k-mesh for the density of states): 20 s on 16 vCPUs (Intel Xeon).", "r²SCAN+rVV10+SOC single point with density of states (16 atoms, 50 k-points, 400-point k-mesh for the density of states): 93 s on 16 vCPUs (Intel Xeon).", "Together these used 79 vCPU-minutes."]}}